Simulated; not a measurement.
{"step": "Mo(N(CH3)2)* + H* → Mo* + HN(CH3)2*", "face": "Mo₅Si₃(110)", "about": "Part of a network of reactions for the thermal atomic layer deposition of Mo5Si3 on itself. The slab was cut from the crystal at rev-vdW-DF2's lattice (a = 9.661, c = 4.905 Å), and is 6.8 Å thick, with its lowest 39% of atoms held and Si outermost. In rev-vdW-DF2 it had the lowest surface energy of 18 endings of 3 low-index faces that aren't polar, each in its smallest cell, at chemical potentials midway between those of the film's equilibria with its two neighbouring solids. In rev-vdW-DF2's tests of this slab with Cl, CO and an adatom, a finer k-mesh than the energies' moved an energy of adsorption by up to 0.01 eV (0.7%), a wider cell (where the site was the same) by 0.010 eV (0.5%), and more held layers by 0.11 eV (5.8%), where the percentages are of those energies' mean size.", "method": "Plane-wave PAW DFT in our DFT code. rev-vdW-DF2 made the structures and vibrations, from starts that learned potentials proposed, and r²SCAN+rVV10, optB88-vdW and RPBE are single points on those structures. optB88-vdW is close kin to rev-vdW-DF2, so their agreement shows little, and RPBE has no dispersion, so it binds large fragments too weakly. A star marks what is adsorbed. Each fragment is alone in its cell on a clean face, where a film that grows is crowded and rough. Energies are electronic, with no zero-point energy unless they say so. The slab is Mo30Si24, with its lowest 21 atoms held, in a cell of 1.01 nm² by 25 Å, with a dipole correction. Its k-mesh is 2×2 shifted for structures and 3×3 for energies, which are extrapolated from a Gaussian smearing of 0.2 eV. Each energy had a search for lower electronic states. rev-vdW-DF2's also tested for a magnet, and the other methods have spin only where it found one. Wavenumbers are with the slab held still, so by the reduced mass the stretch of a bond to one of its atoms is too low, by up to about half where that atom is much the lighter. Reactants and products are each at their lowest found, and apart, from runs that aren't among those timed here. Atoms count as bonded within 1.22 times the sum of their covalent radii plus 0.1 Å, and hollows of different stacking aren't told apart.", "search": "The learned potential PET-MAD began 36 scans and 80 guesses with the bonds half made, and refined the lowest. Another learned potential climbed from 32 copies of the lowest tops. DFT tried 2 of the lowest paths, and a lower one may exist. Moves between sites and conformers are taken to be faster than the step. One calculator jumped between all these structures, which is the likely cause of any warning on its trajectory's energy.", "known_errors": ["Against 15 barriers of small molecules on Ru, Rh, Ir and NiAl, derived from measurements (three are those of functionals that match molecular beams, one of them RPBE), the mean absolute error was 0.41 eV (46% of the mean size) in rev-vdW-DF2, 0.50 (55%) in r²SCAN+rVV10, 0.35 (39%) in optB88-vdW and 0.16 (18%) in RPBE. On average rev-vdW-DF2 put the 7 from the gas 0.56 eV (77%) too low, the 5 splittings on the surface 0.29 eV (31%) too low and the 3 recombinations 0.28 eV (22%) too high. In rev-vdW-DF2, 29 differences between them of over 0.2 eV (0.87 on average) were 58% off, and 86% had the right sign. So rev-vdW-DF2 missed our pass mark (0.2 eV and 25%, with differences under 50% off and 85% right in sign). RPBE met it. Trends between faces are barely tested. No measured case had a halogen, a precursor or a large ligand, or was on Mo or a silicide.", "In all 26 whole reactions that were checked against tabulated enthalpies (of metal halides, carbonyls and RuO₄), all four methods put the way from the gaseous precursor to the film too far uphill, by a mean 1.6 to 1.9 eV a molecule (47% to 57% of the mean size). Their spread doesn't show this error, and how it's shared among the steps is unknown.", "A random 162 steps were searched again on PET-MAD alone, about three times as hard and from another seed. In rev-vdW-DF2 its top was over 0.1 eV lower (about 14% of a typical barrier) in 24, and that much higher in 11. Only 10 of the lower ones were converged saddles that lead to the products, and those were at most 0.5 eV lower.", "As a test of the program alone, VASP made r²SCAN+rVV10 single points on the same structures for 1099 steps of smaller fragments without spin. Its barriers differed from our DFT code's by a mean 0.004 eV (0.6% of their mean size), and by at most 0.03."], "reaction_energy_eV": {"rev-vdW-DF2": 1.14, "r²SCAN+rVV10": 1.19, "optB88-vdW": 1.15, "RPBE": 1.39, "range": "0.25 eV, 21% of their mean size (0.05 eV without RPBE)", "signs": "agree"}, "in_rev-vdW-DF2": {"apart": {"Mo(N(CH3)2)*": "Mo to 3 Mo and 3 Si", "H*": "H to 2 Mo", "Mo*": "Mo to 3 Mo and 3 Si", "HN(CH3)2*": "N to 1 Mo"}, "at_the_top": {"bonds_to_the_slab_Å": {"Mo1–Si(s)": [2.37, 2.41, 2.42], "Mo1–Mo(s)": [2.91, 2.95, 3.04]}, "own_bonds_Å": {"C2–H3": 1.15, "C2–N6": 1.44, "N6–C7": 1.45}, "bader_charge_e": 0.14, "bader_charges_e": {"Mo1": 0.11, "C2": 0.37, "N6": -0.98, "C7": 0.35}, "work_function_eV": {"clean": 4.92, "with_it": 4.07}, "d_band_centre_of_the_bonded_atoms_when_clean_eV": -0.35, "largest_move_of_a_slab_atom_Å": 0.14, "wavenumbers_cm-1": "140i 17i 31 42 78 109 150 185 204 216 299 411 686 919 983 1019 1087 1157 1201 1348 1383 1399 1415 1423 1433 1445 2458 2549 2968 2972 3036 3040 3507", "structure_Å": "Mo1 0.00 0.00 0.73; C2 0.48 -0.31 3.80; H3 0.76 -0.49 2.71; H4 1.42 -0.01 4.28; H5 0.17 -1.29 4.19; N6 -0.55 0.67 4.02; C7 -1.79 0.37 3.34; H8 -1.69 0.24 2.21; H9 -2.51 1.19 3.47; H10 -2.22 -0.57 3.71; H11 -0.22 1.60 3.80; Mo(s) 0.59 0.69 -2.04; Si(s) -1.14 -1.15 -1.00; Mo(s) -1.98 1.54 -0.99; Mo(s) 1.62 -1.79 -0.97; Si(s) 2.24 0.64 0.09; Si(s) 0.40 2.30 0.07"}}, "run_times": ["a search for a fragment's poses with the learned potential PET-MAD (64 atoms): 627 s on 16 vCPUs (Intel Xeon).", "a search for a step's saddles with the learned potential PET-MAD (65 atoms): 3,194 s on 16 vCPUs (Intel Xeon).", "rev-vdW-DF2 search for a saddle and its ends in our DFT code, with the learned potential PET-MAD choosing the steps (65 atoms): 1,243 s on 16 vCPUs (Intel Xeon).", "rev-vdW-DF2 relaxation of a slab in our DFT code (54 atoms): 20 s on 16 vCPUs (AMD EPYC).", "rev-vdW-DF2 single point on a slab in our DFT code, with a search for lower electronic states, 3 runs (54 to 65 atoms): 17 to 389 s each on 16 vCPUs (AMD EPYC, Intel Xeon).", "r²SCAN+rVV10 single point on a slab in our DFT code, with a search for lower electronic states, 2 runs (54 to 65 atoms): 51 to 130 s each on 16 vCPUs (AMD EPYC, Intel Xeon).", "optB88-vdW single point on a slab in our DFT code, with a search for lower electronic states, 2 runs (54 to 65 atoms): 41 to 53 s each on 16 vCPUs (AMD EPYC, Intel Xeon).", "RPBE single point on a slab in our DFT code, with a search for lower electronic states, 2 runs (54 to 65 atoms): 24 to 41 s each on 16 vCPUs (AMD EPYC, Intel Xeon).", "searches for saddles and their ends with a learned potential, and not DFT (65 atoms): 12 s on one shared H100.", "rev-vdW-DF2 relaxation of a held top in our DFT code, with the learned potential PET-MAD choosing the steps (65 atoms): 72 s on 16 vCPUs (AMD EPYC).", "rev-vdW-DF2 force constants of an adsorbate by finite differences in our DFT code, 2 runs (65 atoms): 337 to 748 s each on 16 vCPUs (AMD EPYC)."]}